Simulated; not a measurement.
{"formula": "Zr3TiO8", "space_group": "I-42m", "property": "point defect", "of": {"defect": "Ti on Zr's site", "site": ["Zr", "4d", 0, 0.5, 0.25]}, "method": {"name": "DD-RSH-CAM supercell at one k-point, with the atoms held where r²SCAN left them after a search in PBEsol, and corrected for its size", "program": "VASP 6.6.1, with our DFT code for the band gap and the permittivities, and pydefect 0.10.1 for the correction", "known_error": "This sort of defect wasn't checked systematically, but donors' levels deeper than 0.1 eV were 0.4 eV from measured ones on average, and anion vacancies' 0.2 eV."}, "notes": ["VASP then ran DD-RSH-CAM on six of the defect's structures and on the perfect cell, with the atoms held. Those are the states that were stable in r²SCAN or might become so, and the hybrid hasn't tested any other charge. The valence-band top is the perfect cell's highest level, moved by r²SCAN's step from its k-point to the true top, and the gap of 6.1 eV is DD-RSH-CAM's by our DFT code. DD-RSH-CAM's share of exact exchange falls from 100% at short range to 19% at long range, which is the inverse of the crystal's electronic permittivity, and is half way between at 0.3 Å. Where a band edge is made of d levels whose shell isn't full, DD-RSH-CAM's gap can be far too wide: by 1 to 3 eV in the monoxides from MnO to NiO (Liu et al., 2020, J. Phys.: Condens. Matter 32, 015502). In our tests it is 0.7 eV too wide in TiO₂, whose shell is empty, and in LiCoO₂, whose cobalt has no moment, it is 6.5 eV where HSE06 gives 4.2.", "Where Ti has a partly filled d or f shell, its levels are less sure, since its structures and spins are r²SCAN's, and a hybrid too can misplace such a shell.", "An electron that might trap itself beside it wasn't sought. This Ti has no valence electron left to give once the defect's charge is 0, so at +2 the further holes are on the host's atoms, some of which may have formed a new bond. Only the nearest neighbours are listed, so longer bonds may be left out.", "The remaining notes are on the crystal's structure and ground state.", "In a wide-gap oxide of Ti, V, Nb, Ta, Mo or W, the gap in r²SCAN is typically 0 to 15% below the measured edge of absorption, by our tests."], "caution": "Some of these results are doubtful; see the notes after them.", "structure": {"cell": {"a": 5.041, "c": 10.462}, "sites": [["Zr", "2a", 0, 0, 0], ["Zr", "4d", 0, 0.5, 0.25], ["Ti", "2b", 0, 0, 0.5], ["O", "8i", 0.2073, 0.2073, 0.1572], ["O", "8i", 0.2222, 0.2222, 0.4085]], "relaxed_in": "r²SCAN", "starting_structure": "a calculated one from the Materials Project"}, "values": {"host_band_gap_eV": 6.13, "stable_charges": [3, 2, 0, -1], "transition_levels": [{"charges": "+3/+2", "above_valence_band_eV": 1.39, "below_conduction_band_eV": 4.74}, {"charges": "+2/0", "above_valence_band_eV": 1.59, "below_conduction_band_eV": 4.55}, {"charges": "0/-1", "above_valence_band_eV": 4.09, "below_conduction_band_eV": 2.05}]}, "ground_state": {"method": "r²SCAN", "program": "our DFT code", "energy_above_hull_meV_per_atom": 22, "magnetic_order": "none"}, "notes_on_the_results": {"notes": ["Charges from +4 to −2 were calculated, in a supercell of 60 atoms whose images lie 9.5 Å apart. There, at one mean-value k-point, away from Γ, VASP relaxed 24 defect structures with PBEsol, and then, with r²SCAN, the best at each charge that the defect held. A relaxation stops, often at its first step in the second functional, once it is predicted to gain under 4 meV more in the first or 8 meV in the second, and that gain is counted. One that runs out of steps may have up to 50 meV left. The size correction (after Kumagai and Oba) uses a static permittivity of 18 to 49 by axis. Of two sites it is on the one that is lowest at a charge of 0, by 0.92 eV in PBEsol. Its other charges were started only there, and on another site its levels may differ.", "As the Fermi level rises through the gap, the defect's charge goes from +3 to +2, then 0, then −1. (+3/+2) lies 1.39 eV above the valence-band top and 4.74 eV below the conduction-band bottom. (+2/0) lies 1.59 eV above the valence-band top and 4.55 eV below the conduction-band bottom. It takes more than one electron at once (negative U), and there the charge +1 lies 0.47 eV higher. (0/−1) lies 4.09 eV above the valence-band top and 2.05 eV below the conduction-band bottom.", "Counting from the valence-band top, the study from r²SCAN's energies, in HSE06's gap of 5.1 eV, has (+3/+2) at 0.82 eV; (+2/0) at 0.90 eV; (0/−1) at 4.25 eV. That puts (+3/+2) 4.31 eV, (+2/0) 4.23 eV and (0/−1) 0.88 eV below HSE06's conduction-band bottom.", "At a charge of 0, it has 8 O at 1.87 to 2.63 Å, where Zr had 8 O at 2.05 to 2.44 Å. At a charge of −1, with one unpaired electron and 97% of the atoms' spin on one Ti, it has 8 O at 1.98 to 2.60 Å, where Zr had 8 O at 2.05 to 2.44 Å. At a charge of +2, it has 6 O at 1.84 to 2.57 Å, where Zr had 8 O at 2.05 to 2.44 Å (of which 2 O are now 2.79 Å away), and lies 0.5 Å off the site, and one O atom has moved 1.3 Å off its site. At a charge of +3, with one unpaired electron and 86% of the atoms' spin on two O, it has 6 O at 1.85 to 2.52 Å, where Zr had 8 O at 2.05 to 2.44 Å (of which 2 O are now 2.75 to 2.90 Å away), and lies 0.6 Å off the site, and one O atom has moved 1.3 Å off its site.", "At a charge of +3, DD-RSH-CAM leaves a force of 1.9 eV/Å, net of any in the perfect cell, on an atom, so that state might gain up to some tenths of an eV by relaxing.", "In the study in r²SCAN, but for the move of the valence-band top to HSE06's, the last hole at a charge of +3 and +2 is bound hardly more deeply, if at all, than one that traps itself in the perfect crystal, which gains 0.44 eV with its self-interaction avoided. So it may belong or pass to the host, and those charges may not be stable. In the study in r²SCAN, the last electron at a charge of −1 is bound hardly more deeply, if at all, than one that traps itself in the perfect crystal, which gains 0.80 eV with its self-interaction avoided. So it may belong or pass to the host, and that charge may not be stable."]}, "run_times": {"this_property": ["Our DFT code, r²SCAN DFPT permittivity and Born charges with their ground state (12 atoms, 75 k-points, further k-points of its own for the field's response): 14 s on 4 vCPUs (Intel Xeon 6975P-C).", "Our DFT code, RPA@r²SCAN dielectric matrix at one q-point with its ground state (12 atoms, 9 k-points, 1,193 empty bands, 150 eV screening cutoff): 40 s on 16 vCPUs (AMD EPYC).", "Our DFT code, DD-RSH-CAM single point (12 atoms, 75 k-points): 21 s on 16 vCPUs (AMD EPYC).", "Our DFT code, DD-RSH-CAM's screened stand-in single point with band energies (12 atoms, 75 k-points, bands at 6 k-points): 60 s on 16 vCPUs (AMD EPYC).", "Our DFT code, r²SCAN single point (12 atoms, 75 k-points): 4 s on 4 vCPUs (AMD EPYC 9R45).", "Our DFT code, HSE06 single point with band energies (12 atoms, 75 k-points, bands at 6 k-points): 58 s on 16 vCPUs (AMD EPYC).", "Our DFT code, r²SCAN single point with band energies (12 atoms, 147 k-points, bands at 4 k-points): 7 s on 4 vCPUs (AMD EPYC).", "Our DFT code, r²SCAN DFPT Γ-point phonons, permittivity and Born charges with their ground state (12 atoms, 75 k-points, further k-points of its own for the field's response): 16 s on 16 vCPUs (Intel Xeon).", "pydefect, finite-size charge corrections, 35 runs: 2 to 5 s each on 4 vCPUs (AMD EPYC), summing to 98 s.", "Its runs, timed or not, include those on the perfect crystal, and the semilocal search for the defect's structures."]}}